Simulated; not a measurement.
{"formula": "AgBSe2", "space_group": "P2_1", "property": "Bader charges", "method": {"name": "r²SCAN, with Bader's analysis of the density", "program": "our DFT code", "known_error": "In our tests on over 100 crystals, our DFT code's and VASP's mean charges of an element differed by 0.01 e in the median, and by about 0.3 e at most, in perchlorates, where our DFT code's match a calculation with all the electrons."}, "notes": ["A Bader charge is not an oxidation state: in a salt it's usually smaller, and in an alloy it also counts how the atoms share the space.", "Our own script averages the atoms' charges, and gives any maximum of the density on a bond between two like atoms of a non-metal or metalloid to those atoms.", "The remaining notes are on the crystal's structure and ground state.", "r²SCAN puts Cu's and Ag's filled d levels too high, so such a compound's gap is typically 0.6 to 1.1 eV too narrow, and can close."], "caution": "The crystal's structure or ground state is in some doubt; see the notes after the results.", "structure": {"cell": {"a": 4.465, "b": 5.933, "c": 6.9, "beta": 97.69}, "sites": [["Ag", "2a", 0.0804, 0, 0.4736], ["B", "2a", 0.1028, 0.5168, 0.1059], ["Se", "2a", 0.1504, 0.1806, 0.1015], ["Se", "2a", 0.3415, 0.6429, 0.3357]], "relaxed_in": "r²SCAN", "starting_structure": "a calculated one from the Alexandria database"}, "values": {"mean_charges_e": {"Ag": 0.36, "B": 0.87, "Se": -0.61}, "mean_basin_volumes_Å3": {"Ag": 21.7, "B": 8.7, "Se": 30.1}}, "ground_state": {"method": "r²SCAN", "program": "our DFT code", "energy_above_hull_meV_per_atom": 87, "magnetic_order": "none"}, "notes_on_the_results": {"notes": ["The remaining notes are on the crystal's structure and ground state.", "Another structure of this formula, one built by analogy with a form of CuBSe₂, in space group I-42d, lies 34 meV per atom below the crystal."]}, "run_times": {"this_property": ["Our DFT code, r²SCAN single point with Bader charges (8 atoms, 224 k-points): 60 s on 4 vCPUs (Intel Xeon)."]}}